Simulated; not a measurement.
{"material": "amorphous Si₆₂Y₂₆B₁₂ oxide", "family": "silicate glasses and oxynitrides", "design": {"base": "Si", "second": "B", "second_percent": 12, "third": "Y", "third_percent": 26, "fourth": null, "fourth_percent": 0, "nitrogen": 0}, "nominal_atomic_percent": {"B": 4.27, "O": 64.41, "Si": 22.06, "Y": 9.25}, "method": "The learned potential PET-MAD-S 1.6 cooled 6 melts of about 102 atoms (starting temperature 3900 to 4500 K) at 110 to 120 K/ps, with its pressure corrected to DFT's, to 45% of their starting temperature, and then to 300 K in a few ps. r²SCAN+rVV10 then relaxed each glass's atoms and volume at 0 K. Springs kept the hot anions from pairing. So fast a quench leaves more disorder than a real glass has, and the composition may really crystallise or unmix. VASP then calculated the cells in r²SCAN+rVV10 at one k-point, without spin. A cell counts as relaxed if no force is over 0.15 eV/Å. A learned potential proposes how the ions follow a strain or a field, and directions in which it slides are pinned. That can leave one cell's modulus a fifth too high. The moduli are Voigt's averages, an upper bound. Neighbours are counted within 1.32 times the cation's usual distance to its three nearest anions, and their means are over the cations. The mean bond length averages each kind of bond's median. The formation energy is from the elements' crystals and molecules, whose runs had their own cutoff and k-meshes, with no correction. The electrons' responses are plain r²SCAN's. The spectrum is of independent electrons on a finer mesh, with the empty bands raised by HSE06's shift. Tauc's line is fitted where α is 30,000 to 200,000 per cm, and no gap is given where it ends well below the cells' lowest transitions. The index is at 633 nm, from ε∞ in a finite field, with that spectrum's dispersion.", "check_against_measurements": {"summary": "Against measurements on dense films and bulk glasses of oxides and oxynitrides, this method's mean error, and its root-mean-square error in a change, were: density 1% low and 5% (45 cases); Young's modulus 18% low and 21% (29 cases); index 1% high and 3% (34 cases); dielectric constant κ 3% low and 37% (76 cases); Tauc gap 13% low and 23% (31 cases, and 1 with no value). Over amorphous materials of all sorts, they were 1% high and 2% for 50 bond lengths, and 1% high and 13% for 53 coordination numbers. No formation energy or thermal conductivity was compared.", "properties": {"density": {"bar": "met", "least_change_taken_as_resolved": "12%"}, "Young's modulus": {"bar": "missed, with an error in a change of 21% (23% among films), against a bar of 11% and 64% for predicting no change", "least_change_taken_as_resolved": "26%"}, "refractive index": {"bar": "missed, with an error in a change of 4.1% among films, against a bar of 3.5% and 19% for predicting no change", "least_change_taken_as_resolved": "7%"}, "dielectric constant κ": {"bar": "missed, with an error in a change of 37% (45% among films), against a bar of 15% and 90% for predicting no change", "least_change_taken_as_resolved": "57%"}, "Tauc gap": {"bar": "missed, with an error in a change of 23%, against a bar of 9% and 39% for predicting no change", "least_change_taken_as_resolved": "26%"}, "mean bond length": {"bar": "missed, with an error in a change of 2.7% among films, against a bar of 2% and 22% for predicting no change", "least_change_taken_as_resolved": "4%"}, "mean coordination number": {"bar": "missed, with an error in a change of 13% (15% among films), against a bar of 10% and 69% for predicting no change", "least_change_taken_as_resolved": "17%"}}}, "density_g_per_cm3": {"mean": 3.046, "standard_error": 0.024, "cells": 6}, "youngs_modulus_gpa": {"mean": 60.79, "standard_error": 2.697, "cells": 4}, "refractive_index": {"mean": 1.614, "standard_error": 0.007, "cells": 4}, "static_dielectric_constant": {"mean": 7.151, "standard_error": 0.627, "cells": 4}, "tauc_gap_ev": {"mean": 6.521, "standard_error": 0.097, "cells": 4}, "mean_coordination": {"mean": 4.47, "standard_error": 0.025, "cells": 6}, "mean_bond_length_angstrom": {"mean": 1.856, "standard_error": 0.005, "cells": 6}, "formation_energy_ev_per_atom": {"mean": -3.129, "standard_error": 0.007, "cells": 6}, "reuss_lower_bound_on_youngs_modulus_gpa": 47.381, "neighbours": {"B": {"O": {"number": 3.037, "median_distance_angstrom": 1.374}}, "O": {"B": {"number": 0.207, "median_distance_angstrom": 1.374}, "Si": {"number": 1.364, "median_distance_angstrom": 1.623}, "Y": {"number": 0.902, "median_distance_angstrom": 2.319}}, "Si": {"O": {"number": 4.0, "median_distance_angstrom": 1.623}}, "Y": {"O": {"number": 6.263, "median_distance_angstrom": 2.319}}}, "spectrum": {"note": "Near and below the gap it includes the defect states that so fast a quench leaves.", "photon_energy_ev": [5.5, 6.0, 6.5, 7.0, 7.5, 8.0, 8.5, 9.0, 9.5], "epsilon_2": [0.0, 0.005, 0.027, 0.116, 0.336, 0.694, 1.225, 1.666, 2.051]}, "notes_on_the_results": {"remarks": ["Cell 1 gave no elastic constants. They came out unstable, which this method's noise can cause.", "Cell 6 gave no elastic constants. They came out unstable, which this method's noise can cause.", "HSE06's highest filled and lowest empty levels at Γ, which may be a defect's, lie 5.96, 5.46, 5.75, 6.33 eV apart in the cells. It puts the six levels on each side of the gap 1.18 eV further apart, on average, than r²SCAN does.", "Tauc's line is fitted to the cells' mean r²SCAN spectrum of independent electrons, raised by that much, where α is 30,000 to 200,000 cm⁻¹. α first reaches 10,000 cm⁻¹ at 6.70 eV and 100,000 cm⁻¹ at 7.80 eV.", "The cells' own indices are 1.630, 1.606, 1.617, 1.601, and those cells' mean density is 3.039 g/cm³."]}, "run_times": ["melt and quench on the learned potential PET-MAD-S 1.6 (with VASP's single points, to correct its pressure), 6 runs (101 to 104 atoms): 5,390 to 8,286 s each on 4 vCPUs (AMD EPYC).", "r²SCAN+rVV10 relaxation in VASP, 6 runs (101 to 104 atoms): 286 to 1,042 s each on 16 vCPUs (AMD EPYC, Intel Xeon).", "r²SCAN response to a field in VASP, 4 runs (101 to 104 atoms): 1,178 to 2,266 s each on 16 vCPUs (AMD EPYC, Intel Xeon).", "r²SCAN response to a field in VASP (again, by damped steps, as the Born charges had missed their sum rule), 2 runs (101 atoms): 1,449 to 2,068 s each on 16 vCPUs (AMD EPYC, Intel Xeon).", "r²SCAN+rVV10 force constants in VASP, 4 runs (101 to 104 atoms): 749 to 894 s each on 16 vCPUs (AMD EPYC).", "r²SCAN+rVV10 elastic constants in VASP, with no result, 2 runs: 980 to 1,114 s each on 16 vCPUs (AMD EPYC).", "HSE06 levels in VASP, 4 runs (101 to 104 atoms): 202 to 273 s each on 16 vCPUs (AMD EPYC).", "r²SCAN optical spectrum in VASP, 4 runs (101 to 104 atoms): 653 to 842 s each on 16 vCPUs (AMD EPYC, Intel Xeon).", "r²SCAN+rVV10 elastic constants in VASP, 4 runs (101 to 104 atoms): 1,085 to 1,480 s each on 16 vCPUs (AMD EPYC, Intel Xeon)."]}